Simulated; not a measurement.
{"formula": "K2MnCl6", "space_group": "Fm-3m", "property": "magnetocrystalline anisotropy and orbital moments", "method": {"name": "r²SCAN with spin–orbit coupling, in the projected form, by second variation", "program": "dft", "known_error": "On insulators with first-row d³ or high-spin d⁵ ions in our tests, it missed the measured anisotropy by up to 0.35 meV per magnetic atom. On eight of those in the DFT code, second variation missed by up to 0.13 meV, which was half of that crystal's measured value, and gave the wrong sign for one with a tiny anisotropy. r²SCAN has no unique form for spins that can tilt. On 60 random magnets with small cells, in the DFT code but with older PAW data and coarser k-meshes, the spin–orbit part in its multicollinear form, which we trust less, differed from the projected form's by a median of 21%, and had the other sign for 6. In the projected form, second variation came within 10% of self-consistent runs for 56 of the 58 of those that had both."}, "notes": ["Spin–orbit coupling is added to the collinear state by second variation. In r²SCAN the spin moments within atomic spheres are Mn ±2.93 μB. This calculation leaves out the U, so its moments and gap differ from the ground state's. Without spin–orbit coupling, and on a rough k-mesh, the gap is about 1.3 eV.", "The anisotropy is for 0 K, and includes the dipolar energy.", "The remaining notes are on the crystal's structure and ground state.", "In our tests on five chlorides and bromides, the gap in r²SCAN with a U was up to 1.5 eV too narrow.", "r²SCAN+U can choose the wrong magnetic order, or give one to a crystal that really has none."], "caution": "Some of these results are doubtful; see the notes after them.", "values": {"anisotropy_constant_MJ_per_m3": -0.0076, "anisotropy_energy_meV_per_magnetic_atom": -0.011, "easy_plane_at_right_angles_to": "c", "direction_is_clear_of_the_known_error": false}, "structure": {"cell": {"a": 9.711}, "sites": [["K", "8c", 0.25, 0.25, 0.25], ["Mn", "4a", 0, 0, 0], ["Cl", "24e", 0.2359, 0, 0]], "relaxed_in": "r²SCAN+U (U = 1.7 eV on Mn)", "starting_structure": "a measured one from the Crystallography Open Database"}, "ground_state": {"method": "r²SCAN+U", "program": "dft", "energy_above_hull_meV_per_atom": 0, "magnetic_order": "antiferromagnetic"}, "notes_on_the_results": {"notes": ["In the calculated order, spins are opposed in 2/3 of the Mn–Mn pairs at 6.87 Å and in none at 9.71 Å. The real crystal's pattern can be another.", "The spins come out lying in the plane at right angles to c. Along c they cost 0.0109 meV per magnetic atom more, so K = −0.0076 MJ/m³. K is less than semilocal functionals usually miss by in an insulator, so which direction is easier isn't settled. The order has less symmetry than the crystal, and this is for the domain whose spins are reversed by the shortest step along [011] and kept by that along [110].", "In meV per magnetic atom, the energy along a less that along c is made of −0.0041 from spin–orbit coupling in second variation and −0.0068 from the dipolar fields between the atoms (without a sample's shape). Half the change in each element's spin–orbit energy is K +0.0000, Mn +0.0007, Cl −0.0048. That splits what two elements cause together equally between them, and would add up to the first part if second order were exact.", "Orbital moments projected on orthogonalised (Löwdin) atomic orbitals are all under 0.002 μB.", "The dipolar part is summed over the spin density of the run without spin–orbit coupling. It leaves out each atom's field on itself, taking an atom to be all the points that lie nearest to it.", "In its projected form, r²SCAN sees the spin density only along the direction that is being tested, so a tilt of the spins away from that direction has no exchange field.", "The finest k-mesh has 256 points, with a smearing of 0.05 eV. The directions are compared by their free energies at that smearing. The PAW data and the cutoff, of 528 eV, are the defaults of the DFT code."]}, "run_times": {"this_property": ["r²SCAN single point (18 atoms, 32 k-points, spin-polarised): 15 s on 4 vCPUs (Intel Xeon).", "NumPy and SciPy, dipolar sum over the spin density: 14 s on 4 vCPUs (Intel Xeon).", "r²SCAN single point with force-theorem magnetic anisotropy, continued from the converged state, 2 runs (18 atoms, 32 k-points, spin-polarised): 70 s and 2.3 min (256-point k-mesh for the non-self-consistent bands) on 4 vCPUs (Intel Xeon).", "Together these used 16 vCPU-minutes."]}}